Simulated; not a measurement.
{"formula": "Au4SnSb", "space_group": "C2/m", "property": "optical response and colour of a metal", "method": {"name": "r²SCAN", "program": "dft", "known_error": "In our tests on 21 metals, its reflectance near 633 nm missed the measured one by 4 percentage points in the median, but by 19 to 28 in copper, TiN and AuAl₂, and in an earlier test by 38 in VN."}, "notes": ["The spectrum is that of independent particles, without local fields or spin–orbit coupling. The free electrons' damping isn't calculated, but taken as 0.1 eV. The transitions between bands are smeared by 0.1 eV, and their lifetimes, which would smooth peaks and dips, are left out.", "A reflectance is a flat surface's at normal incidence, and the colour is that of its mirror reflection in daylight. They and ε are means over polarisations. The film is free-standing and has that mean ε, and the sunlight is AM1.5G. The sphere is far smaller than the wavelength, and a value for a range is a mean over photon energy.", "r²SCAN puts the filled d bands of Au too high, so any transitions from them begin too low, in a true metal by some tenths of an eV.", "The lowest plasmon is taken as the first energy at which ε₁ rises through zero with an ε₂ under 2, or under 5 if that zero is sharp. The strongest peak of energy loss can lie far higher. Over 8 eV ε₁ often grazes zero, so the plasmon can be many eV wide, and another zero could have counted. Its energy hasn't been tested against measurement.", "The remaining notes are on the crystal's structure and ground state.", "Another structure of this formula, one from Alexandria in space group P1, lies 24 meV per atom below the crystal."], "values": {"unscreened_plasma_energy_of_free_electrons_eV": 7.82, "least_unscreened_plasma_energy_over_polarisations_eV": 7.16, "polarisation_of_plasmon_and_onset": "in the direction in which the crystal conducts best", "lowest_plasmon_eV": 10.22, "interband_onset_eV": null, "reflectance_percent": {"450 nm": 73, "550 nm": 79, "633 nm": 80, "650 nm": 80}, "permittivity_at_633_nm": {"ε1": -24, "ε2": 20}, "interband_ε2": {"0.5 eV": 99, "0.75 eV": 75, "1 eV": 42, "1.25 eV": 34, "1.5 eV": 31, "2 eV": 18, "3 eV": 8.6, "5 eV": 4.9}, "plasmonic_quality_−ε1/ε2_at_633_nm": 1.2, "colour_CIELAB": {"L*": 91, "a*": 0, "b*": 4, "C*": 4}, "sunlight_absorbed_by_an_opaque_piece_percent": 19, "daylight_through_a_10_nm_film_percent": 20, "width_of_hyperbolic_range_eV": 0.0, "absorption_of_a_small_sphere_in_water_um2_per_um3": {"400 to 700 nm": 11, "700 to 1350 nm": 2.0}, "mean_interband_ε2_from_800_to_2500_nm": 51}, "structure": {"cell": {"a": 8.675, "b": 5.075, "c": 6.481, "beta": 117.12}, "sites": [["Au", "4i", 0.168, 0, 0.5047], ["Au", "4i", 0.3354, 0, 0.0057], ["Sn", "2a", 0, 0, 0], ["Sb", "2d", 0, 0.5, 0.5]], "relaxed_in": "r²SCAN", "starting_structure": "a calculated one from the Alexandria database"}, "ground_state": {"method": "r²SCAN", "program": "dft", "energy_above_hull_meV_per_atom": 73, "magnetic_order": "none"}, "notes_on_the_results": {"notes": ["The free electrons' plasma energy is 7.82 eV (8.1 along a, 8.1 along b and 7.2 perpendicular to the ab plane). The plasmon is given for light polarised in the direction in which the crystal conducts best. With the transitions between bands, the lowest plasmon lies at 10.22 eV, where that polarisation's ε₁ rises through zero and ε₂, with the free electrons' part, is 1.5.", "Up to 8 eV, the mean ε₂ of the transitions between bands has a local peak of 6.3 at 4.3 eV. For light polarised in the direction in which the crystal conducts best, the ε₂ of the transitions between bands is already over 1 at 0.3 eV, the lowest energy that is looked at, so no onset is given. A clear window, in which it stays under 1 just above the plasmon, is looked for only where the plasmon lies under 5 eV.", "The absorption of a small sphere of it in water has no strong, clear peak between 0.5 and 5 eV, but rises to 108 μm² per μm³ by 5 eV. The sphere's plasmon needs ε₁ near −3.5 and a small ε₂."]}, "run_times": {"this_property": ["r²SCAN single point with independent-particle optics (6 atoms, 480 k-points, 120-point k-mesh for the optics, 91 bands, k·p interpolation between the k-points): 76 s on 4 vCPUs (AMD EPYC)."]}}